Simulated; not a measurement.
{"material": "amorphous Ta₆₁Mg₃₉ oxide", "nominal_atomic_percent": {"Mg": 13.38, "O": 65.69, "Ta": 20.93}, "how_its_cells_were_made": "The learned potential PET-MAD-S 1.6 cooled 6 melts of about 97 atoms (starting temperature 3900 to 4400 K) at 86 to 97 K/ps, with its pressure corrected to DFT's, to 45% of their starting temperature, and then to 300 K in a few ps. VASP, in r²SCAN+rVV10 without spin, then relaxed each glass's atoms and volume at 0 K. Springs kept the hot anions from pairing. So fast a quench leaves more disorder than a real glass has, and the composition may really crystallise or unmix.", "cells": 6, "density": {"method": "The volume that VASP's r²SCAN+rVV10 gave after the learned potential's quench.", "known_error": "It was 4% from the measured density (root mean square) in 45 oxide glasses and dense films.", "g_per_cm3": 6.87}, "thermal_conductivity": {"method": "Calculated by the harmonic theory of Allen and Feldman, in r²SCAN+rVV10 without spin, by our plane-wave PAW DFT code. That relaxed each cell's atoms again at its volume, to 0.003 eV/Å, and found its force constants by perturbation theory, at 500 eV and Γ. They were interpolated to 4×4×4 wavevectors, with the long-ranged forces of the Born charges. A mode's diffusivity sums its couplings to the others by the heat flux, and we gave that sum's delta function a Gaussian's standard deviation of 1.1 to 1.2 meV, which is four spacings of the lower half of the modes. The modes have Bose–Einstein statistics, and the structure is frozen at every temperature. Anharmonicity, the long free paths of sound waves, any electrons' heat and a film's interfaces are left out.", "known_error": "It usually reads low, and it failed its check on films. For about 55 bulk oxide glasses at room temperature, it gave a median 0.8 of the measured value, and 0.65 to 1.1 for eight in ten. About a quarter of those were measured as diffusivities, which we multiplied by our own heat capacities. For 19 oxide and nitride films the median was 0.8 too, but that range was 0.5 to 1.6, and it predicted the changes between one laboratory's films no better than assuming none. In–Zn and In–Ga–Zn oxides read 0.45 to 0.75, and no oxide of Hf or Zr could be checked. Other temperatures are nearly unchecked, and the cold values can be much lower still, as Si₃N₄'s was at 100 K.", "numerical_tests": "In tests on three to fourteen oxide cells each, other k-points, a higher cutoff or HSE06 moved the value at 300 K by under 2%. Twice the atoms moved Al₂O₃'s by 2%, and SiO₂'s by −1 ± 8%. VASP's force constants, with our own sum, agreed within 3% in two cells.", "cautions": ["Some of these results are doubtful; see the notes after them."], "at_300_k_w_per_m_k": 0.784, "its_standard_error_over_the_cells": 0.02, "by_cell_at_300_k_w_per_m_k": {"1": 0.797, "2": 0.775, "3": 0.805, "4": 0.764, "5": 0.838, "6": 0.724}, "thermal_diffusivity_at_300_k_mm2_per_s": 0.321, "by_temperature_w_per_m_k": {"100 K": 0.378, "150 K": 0.532, "200 K": 0.645, "250 K": 0.725, "300 K": 0.784, "400 K": 0.858, "500 K": 0.9, "600 K": 0.926}, "notes_on_the_results": {"cautions": ["In cell 4, some interpolated modes away from Γ are imaginary, and are left out."]}}, "minimum_thermal_conductivity": {"method": "Cahill and Pohl's formula, for comparison, with the speeds of sound from Voigt's averages of VASP's r²SCAN+rVV10 elastic constants. For those a learned potential proposed how the ions follow a strain.", "known_error": "For about 75 oxides and nitrides, the value at 300 K was a median 1.0 times the measured one, and 0.7 to 1.6 for eight in ten. Such cells' Young's moduli average about a fifth under the measured ones, so the speeds are probably a tenth low.", "longitudinal_and_transverse_speeds_km_per_s": [4.67, 2.43], "at_300_k_w_per_m_k": 0.89, "at_high_temperature_w_per_m_k": 0.99}, "thermodynamics": {"method": "Our harmonic sums over the same r²SCAN+rVV10 modes of our DFT code, at constant volume.", "known_error": "They weren't checked against measurements. They leave out anharmonicity, expansion, the glass transition and the configurational entropy.", "heat_capacity_j_per_g_k": {"100 K": 0.144, "150 K": 0.219, "200 K": 0.278, "250 K": 0.322, "300 K": 0.355, "400 K": 0.399, "500 K": 0.425, "600 K": 0.441}, "vibrational_entropy_at_300_k_j_per_k_and_mole_of_atoms": 19.2, "zero_point_energy_mev_per_atom": 72.3}, "vibrations": {"method": "Our sums over the same harmonic r²SCAN+rVV10 modes and Allen–Feldman diffusivities of our DFT code, with the cells pooled. A participation ratio is 1 where all atoms share a mode's energy equally.", "known_error": "They weren't checked against measurements. In four cells of various glasses, VASP's wavenumbers agreed within about 5 cm⁻¹ (root mean square). So small a cell describes the lowest band poorly, and overstates a localised mode's participation ratio.", "columns": ["per cent of the modes", "their mean diffusivity in mm²/s", "per cent of the conductivity at 300 K", "their mean participation ratio at Γ", "per cent of the infrared intensity at Γ, by the Born charges of every cell"], "by_wavenumber_per_cm": {"0 to 100": [9.4, 0.524, 20.6, 0.22, 0.8], "100 to 200": [15.7, 0.329, 21.0, 0.32, 4.3], "200 to 300": [17.0, 0.329, 21.0, 0.4, 13.8], "300 to 400": [15.6, 0.311, 16.5, 0.37, 16.8], "400 to 500": [12.9, 0.236, 8.9, 0.32, 14.8], "500 to 600": [8.9, 0.207, 4.5, 0.21, 18.0], "600 to 700": [7.6, 0.251, 3.8, 0.19, 16.1], "700 to 800": [5.4, 0.266, 2.3, 0.19, 9.2], "800 to 900": [5.0, 0.202, 1.3, 0.14, 4.1], "900 to 1000": [2.4, 0.073, 0.2, 0.06, 2.0], "1000 to 1100": [0.1, 0.012, 0.0, 0.02, 0.1]}}, "dielectric_response": {"method": "Perturbation theory in r²SCAN+rVV10 by our DFT code, on a shifted 2×2×2 mesh, with the ions' part from the harmonic modes at Γ. One soft mode can dominate that part in a cell, so these are medians over every cell.", "known_error": "These weren't themselves checked against measurements. In 356 oxide cells both constants were a median 2% above those of a method in VASP, whose static constant erred by about 25% against measured oxides. That one was 1.6 to 1.8 times too high for five of nine films with much La or Zr, and only 0.4 to 0.6 of the four highest measured constants, those of Nb₂O₅, SrTa₂O₆, LaLuO₃ and a bismuth borate.", "electronic_dielectric_constant": 3.95, "static_dielectric_constant": 17.2, "mean_born_charges_e": {"Mg": 2.31, "O": -2.24, "Ta": 5.56}}, "run_times": ["r²SCAN+rVV10 relaxation, perturbation theory with a field and Allen–Feldman sums in our DFT code, 6 runs (96 to 103 atoms): 407 to 539 s each on 16 vCPUs (AMD EPYC)."]}